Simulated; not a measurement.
{"formula": "Sr3Al2HfO8", "space_group": "P-3m1", "property": "spin–orbit splittings at the band edges", "method": {"name": "r²SCAN with spin–orbit coupling", "program": "dft", "known_error": "In our tests on 11 semiconductors with no atom heavier than tellurium, r²SCAN's split-off energies were typically 5% under the measured ones (in Carrier and Wei, arXiv:cond-mat/0403409), while its gaps are usually too narrow, and its spin splittings have had only one test against measurement (Sakano et al., arXiv:1205.3005)."}, "notes": ["The bands, and so the gap, were made self-consistent with spin–orbit coupling, with no atom moved.", "The crystal has an inversion, which with time reversal keeps every level twofold, so no band's spins are split.", "The remaining notes are on the crystal's structure and ground state.", "The gap in r²SCAN is typically 20 to 30% too narrow, by our tests."], "values": {"r²SCAN_gap_without_the_coupling_eV": 4.35, "r²SCAN_gap_with_the_coupling_eV": 4.35, "valence_top_at": "K", "conduction_bottom_at": "Γ", "valence_spin_splitting_meV": 0, "valence_spin_splitting_coefficient_α_eV_Å": 0, "conduction_spin_splitting_meV": 0, "conduction_spin_splitting_coefficient_α_eV_Å": 0}, "structure": {"cell": {"a": 5.619, "c": 7.082}, "sites": [["Sr", "1a", 0, 0, 0], ["Sr", "2d", "1/3", "2/3", 0.3427], ["Al", "2d", "1/3", "2/3", 0.7868], ["Hf", "1b", 0, 0, 0.5], ["O", "2d", "1/3", "2/3", 0.0256], ["O", "6i", 0.1695, 0.8305, 0.6754]], "relaxed_in": "r²SCAN", "starting_structure": "a calculated one from the Alexandria database"}, "ground_state": {"method": "r²SCAN", "program": "dft", "energy_above_hull_meV_per_atom": 68, "magnetic_order": "none"}, "notes_on_the_results": {"notes": ["Without the coupling, neither edge is a threefold level that lies clear of the other bands, so no split-off energy is given."]}, "run_times": {"this_property": ["r²SCAN+SOC single point with band energies (14 atoms, 4×4×4 k-mesh, with a search for the band edges over many further k-points): 12 s on 16 vCPUs (AMD EPYC)."]}}